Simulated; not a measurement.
{"material": "rock-salt MgO with 2 Zr for Mg and 4 Li for Mg in 16 formula units, in the lowest arrangement found, stress-free", "wanted": "its permittivity, soft modes and gap, as a capacitor's dielectric", "series": ["rock-salt MgO with 2 Zr for Mg in 16 formula units, made neutral, in the lowest arrangement found, stress-free: what makes it neutral changes", "rock-salt MgO with 2 M for Mg and 4 Li for Mg in 16 formula units, in the lowest arrangement found, stress-free: M changes", "rock-salt MgO with n times 1 Zr for Mg and 2 Li for Mg, in the lowest arrangement found, stress-free: the share changes"], "method": "Plane-wave PAW DFT in VASP 6.6.1 (a patched build, r10), at 0 K and without spin, in a neutral periodic cell, Mg₁₀Zr₂Li₄O₁₆. It has a cutoff of 600 eV, mostly the GW potentials, a correction for Pulay stress, and 16 k-points, moved a quarter of a step off Γ. The learned potential PET-MAD relaxed all 218 distinct arrangements of the added and missing atoms. It then searched for distortions from 222 shaken starts, and PBEsol relaxed its lowest 6 minima and went on from the lowest. The arrangements had two searches, of which the second and longer favoured symmetric ones, and replaced the first only if PBEsol put it 3 meV per formula unit lower. As the cell repeats, its added Li and Zr atoms form endless sheets of sites under 4 Å apart. Each functional relaxed the atoms and the lattice itself, and went on downhill wherever a vibration at Γ was unstable, alone or with a strain, whose stiffness was taken from the learned potential. So only distortions with this cell's period were tried. Force constants are by central differences: along all 93 directions in PBEsol, and along the soft and polar ones (10 in r²SCAN+rVV10 and 11 in the LDA) in the others, with PBEsol's between the rest. Optical permittivities and Born charges are by perturbation theory, which VASP doesn't have for meta-GGAs. So each permittivity that is labelled r²SCAN+rVV10 has that functional's structure and forces, but PBEsol's optical part and Born charges on that structure. For fields of 1 MV/cm, the atoms are relaxed at fixed strain under the field's forces on their zero-field Born charges, with the symmetry that the field leaves. Gaps are on a finer mesh through Γ. A hybrid's is for the r²SCAN+rVV10 structure, as PBEsol's gap there plus the hybrid's change from it on a coarse mesh. The dielectric-dependent hybrid is PBE0 with its share of exact exchange set to 1 over PBEsol's mean optical permittivity there.", "definitions": "Permittivities are relative and at fixed strain, for one domain with classical ions at 0 K, and have no part from moving walls, hopping defects or carriers. a, b and c are the conventional axes of the ideal rock-salt structure, as this cell deforms them. Where it shears them, values along a, b and c are along the three perpendicular directions that lie nearest to them. A mean is a third of the trace. A numerical range is for every force constant being 0.1 eV/Å² stiffer or softer, and a permittivity is given as over a value where a direction that carries a dipole is too flat to resolve. The permittivity between two fields is the change in electric displacement over the change in field, each applied to the relaxed cell. An axis's soft mode is the lowest transverse vibration that gives at least a tenth of the ions' permittivity along it, or else the one that gives most. Where several give about a tenth, a slight change in the forces can change which that is. A negative frequency is an imaginary one. A polar distortion is one that allows a polarisation which the ions on their ideal sites wouldn't, and may be only a dopant's off-centring. Shifts are from the nearest ideal sites, less the anions' mean shift. Their polarisation has no part from the electrons, and includes that of the atoms that move around a dopant or vacancy, which isn't ferroelectricity. Space groups hold within 0.012 Å, and coordinations are Hoppe's effective ones. A cell's framework is the bonds of the cations on Mg's sites, up to 1.3 times each one's mean length. The cell counts as its phase while it keeps most of the ideal framework's bonds, gains few others, and keeps roughly its shape, so it may be tilted, distorted, or rebuilt around a dopant.", "known_errors": ["Against measurements, where the first method is judged by marks that were set beforehand. In these checks alone, a cell with any polar distortion counts as having a 1/ε of 0, since none of the measured crystals is ferroelectric.", "1/ε of rock-salt oxides at room temperature, in r²SCAN+rVV10, PBEsol and the LDA: 4 values are off by a mean 20%, 32% and 29%, or with signs −18%, −32% and −27% (mark 20%). That passes.", "1/ε between undoped oxides or their axes, in r²SCAN+rVV10, PBEsol and the LDA: 20 changes are off by 23%, 24% and 26% of their mean size (mark 50%); the sign is right in 20, 20 and 20 of 20 (mark 80%). That passes. Scored again afterwards, with each polar cell's own permittivity: 20 changes are off by 24%, 26% and 26% of their mean size; the sign is right in 20, 19 and 20 of 20.", "1/ε with doping or alloying, in rutile, perovskites and MgO, where Al in rutile has only a sign, in r²SCAN+rVV10, PBEsol and the LDA: 7 changes are off by 132%, 122% and 136% of their mean size (mark 50%); the sign is right in 8, 5 and 7 of 10 (mark 80%). That misses. Scored again afterwards, with each polar cell's own permittivity: 7 changes are off by 62%, 72% and 63% of their mean size; the sign is right in 8, 6 and 7 of 10.", "The permittivity in a field has no check against measurements for such oxides.", "Undoped oxides' soft modes at room temperature, in r²SCAN+rVV10, PBEsol and the LDA: 11 values are off by a mean 17%, 27% and 15%, or with signs −14%, −27% and −9% (mark 15%). That misses.", "Undoped oxides' lattice constants at room temperature, in r²SCAN+rVV10, PBEsol and the LDA: 12 values are off by a mean 0.2%, 0.3% and 1.2%, or with signs −0.2%, −0.3% and −1.2% (mark 0.5%). That passes.", "Undoped oxides' optical permittivity, which for the first method is PBEsol's on its structure, in r²SCAN+rVV10, PBEsol and the LDA: 7 values are off by a mean 15%, 16% and 15%, or with signs 15%, 16% and 15% (mark 10%). That misses.", "Undoped oxides' gaps, mostly optical ones, in HSE06, the dielectric-dependent hybrid, r²SCAN+rVV10, PBEsol and the LDA: 18 values are off by a mean 8%, 6%, 29%, 42% and 40%, or with signs −2.6%, 3.0%, −29%, −42% and −40% (mark 10%); 11 changes are off by 38%, 20%, 38%, 48% and 43% of their mean size (mark 50%); the sign is right in 10, 11, 10, 9 and 10 of 11 (mark 80%). That passes.", "Measured films of about Mg₁₃Be₃O₁₆ have a permittivity of 18 (Lee and others), nearly twice MgO's, which this method misses: r²SCAN+rVV10 gives about 9.6, against MgO's 9.5.", "A finer k-mesh moved a soft mode's force constant by up to 0.1 eV/Å² in rutile, anatase and SrTiO₃, which is about 3% of a permittivity of 100, and 30% of one of 1,000. Equivalent axes can differ by as much. Four cases were repeated whole on finer meshes, which moved their gaps by under 1%.", "In the first 63 repeats in Quantum ESPRESSO, with other potentials, PBEsol's 1/ε differed by a median 3%. Soft crystals differed more: KTaO₃'s permittivity was about 330 here and 2,500 there, and BaO's 109 and 75.", "A doped cell is one arrangement, and not an average over them. So the arrangement, and the cell's shape, can decide the sign of a change, and of a trend with the share.", "The learned potential slightly favours polar forms. Of the first 135 cells that were searched again from another seed, two ended lower, by 1 and 4 meV per formula unit. "], "static_permittivity_along_a_b_c": {"r²SCAN+rVV10": [13.3, 13.4, 13.3], "PBEsol": [14.2, 14.5, 14.2], "LDA": [13.2, 13.5, 13.2]}, "mean_static_permittivity": {"r²SCAN+rVV10": 13.3, "PBEsol": 14.3, "LDA": 13.3}, "principal_static_permittivities": {"r²SCAN+rVV10": [12.9, 13.1, 14.0], "PBEsol": [13.8, 14.0, 15.1], "LDA": [12.9, 13.0, 14.0]}, "optical_permittivity_along_a_b_c": {"PBEsol on the r²SCAN+rVV10 structure": [3.51, 3.54, 3.51], "PBEsol": [3.51, 3.54, 3.51], "LDA": [3.47, 3.5, 3.47]}, "along b (the most polarisable axis in PBEsol)": {"static_permittivity's_numerical_range": {"r²SCAN+rVV10": [13.3, 13.7], "PBEsol": [14.3, 14.8], "LDA": [13.3, 13.7]}, "permittivity_between_fields_of_±1_MV_per_cm": {"r²SCAN+rVV10": 13.4, "PBEsol": 14.6, "LDA": 13.5}, "polarisation_gained_in_each_field_uC_per_cm2": {"r²SCAN+rVV10": [1.1, 1.1], "PBEsol": [1.2, 1.2], "LDA": [1.11, 1.11]}, "energy_stored_in_each_field_J_per_cm3": {"r²SCAN+rVV10": [0.54, 0.54], "PBEsol": [0.6, 0.6], "LDA": [0.56, 0.56]}}, "soft_mode_along_a_b_c_per_cm": {"r²SCAN+rVV10": [257, 253, 257], "PBEsol": [246, 240, 246], "LDA": [364, 249, 364]}, "its_share_of_the_ions'_permittivity": {"r²SCAN+rVV10": [0.12, 0.18, 0.12], "PBEsol": [0.11, 0.17, 0.11], "LDA": [0.13, 0.17, 0.13]}, "the_cell's_lowest_and_highest_optical_vibration_per_cm": {"PBEsol": [152, 700]}, "gap_eV": {"r²SCAN+rVV10": 5.01, "PBEsol": 4.49, "LDA": 4.51, "HSE06": 6.18, "dielectric-dependent hybrid": 7.29}, "dielectric-dependent_hybrid's_share_of_exact_exchange": 0.284, "space_group": {"r²SCAN+rVV10": "C2/m", "PBEsol": "C2/m", "LDA": "C2/m"}, "a_b_c_A": {"r²SCAN+rVV10": [4.243, 4.235, 4.243], "PBEsol": [4.257, 4.254, 4.257], "LDA": [4.21, 4.202, 4.21]}, "angles_deg": {"r²SCAN+rVV10": [89.8, 90.2, 89.8], "PBEsol": [89.9, 90.2, 89.9], "LDA": [89.8, 90.2, 89.8]}, "volume_per_formula_unit_A3": {"r²SCAN+rVV10": 19.06, "PBEsol": 19.28, "LDA": 18.62}, "mean_polar_shift_of_Mg_along_a_b_c_A": {"r²SCAN+rVV10": [0.0, 0.0, 0.0], "PBEsol": [0.0, 0.0, 0.0], "LDA": [0.0, 0.0, 0.0]}, "what_explains_them_in_r²SCAN+rVV10": {"by_element": {"Li": {"mean_bond_A": 2.138, "shortest_bond_A": 2.035, "coordination": 5.4, "largest_shift_A": 0.2, "mean_PBEsol_born_charge_along_a_b_c_e": [1.07, 1.18, 1.07]}, "Mg": {"mean_bond_A": 2.096, "shortest_bond_A": 2.018, "coordination": 5.8, "largest_shift_A": 0.1, "mean_PBEsol_born_charge_along_a_b_c_e": [2.04, 1.98, 2.04]}, "Zr": {"mean_bond_A": 2.082, "shortest_bond_A": 2.013, "coordination": 5.7, "largest_shift_A": 0.19, "mean_PBEsol_born_charge_along_a_b_c_e": [4.49, 4.66, 4.49]}, "O": {"largest_shift_A": 0.1, "mean_PBEsol_born_charge_along_a_b_c_e": [-2.1, -2.12, -2.1]}}, "framework's_bonds": {"ideal": 96, "lost": 0, "new": 0}, "valence_edge": {"over_the_mean_potential_at_the_oxygen_cores_eV": 121.49, "elements'_shares": {"O": 0.96}}, "conduction_edge": {"over_the_mean_potential_at_the_oxygen_cores_eV": 126.5, "elements'_shares": {"Zr": 0.72, "O": 0.26}}}, "changes": {"from": "rock-salt MgO, stress-free", "1000 over the mean static permittivity": {"r²SCAN+rVV10": -30.7, "PBEsol": -29.1, "LDA": -31.2, "methods_agree_on_the_sign": "yes"}, "the permittivity between fields of ±1 MV/cm along the most polarisable axis": {"r²SCAN+rVV10": 3.93, "PBEsol": 4.5, "LDA": 4.1, "methods_agree_on_the_sign": "yes"}, "the gap, in eV": {"r²SCAN+rVV10": -0.74, "PBEsol": -0.16, "LDA": -0.53, "HSE06": -0.48, "dielectric-dependent hybrid": -0.82, "methods_agree_on_the_sign": "yes"}}, "r²SCAN+rVV10_structure": {"cell_A": [[4.241, 4.247, 4.241], [4.258, 4.235, -4.245], [-4.228, 4.222, -4.228]], "fractional_positions": {"Li": "0.2372 0.0256 0.7372; 0.9895 0.7500 0.7723; 0.5128 0.4744 0.0128; 0.7605 0.7500 0.9777", "Mg": "0.9912 0.2647 0.2413; 0.9866 0.0046 0.9856; 0.2440 0.2647 0.9939; 0.0062 0.4877 0.5062; 0.5060 0.2353 0.7561; 0.2412 0.4954 0.2402; 0.5088 0.0046 0.5098; 0.7438 0.0123 0.2438; 0.7588 0.2353 0.5087; 0.7634 0.4954 0.7644", "Zr": "0.2475 0.7500 0.5251; 0.5025 0.7500 0.2249", "O": "0.9949 0.0099 0.4865; 0.9950 0.2560 0.7502; 0.0051 0.4898 0.0051; 0.4952 0.0099 0.0036; 0.2534 0.9932 0.2534; 0.4966 0.5068 0.4966; 0.0081 0.7500 0.2613; 0.2548 0.4901 0.7464; 0.2490 0.2560 0.4938; 0.5010 0.2440 0.2562; 0.7449 0.0102 0.7449; 0.5046 0.7500 0.7393; 0.2454 0.7500 0.0107; 0.7551 0.4901 0.2635; 0.7550 0.2440 0.9998; 0.7419 0.7500 0.4887"}}, "run_times": ["a search with the learned potential PET-MAD (32 atoms): 153 s on 16 vCPUs (AMD EPYC).", "a search with the learned potential PET-MAD (32 atoms): 130 s on 32 vCPUs (Intel Xeon).", "PBEsol relaxation in VASP, 7 runs (32 atoms): 89 to 136 s each on 32 vCPUs (AMD EPYC, Intel Xeon).", "PBEsol forces on displaced atoms in VASP, 4 runs (32 atoms): 511 to 671 s each on 32 vCPUs (AMD EPYC, Intel Xeon).", "r²SCAN+rVV10 relaxation in VASP (32 atoms): 505 s on 32 vCPUs (AMD EPYC).", "PBEsol permittivity and Born charges by perturbation theory in VASP, 2 runs (32 atoms): 469 to 527 s each on 32 vCPUs (AMD EPYC, Intel Xeon).", "r²SCAN+rVV10 forces on displaced atoms in VASP, 5 runs (32 atoms): 431 to 528 s each on 32 vCPUs (AMD EPYC, Intel Xeon).", "r²SCAN+rVV10 relaxation under constant forces in VASP (32 atoms): 854 s on 32 vCPUs (AMD EPYC).", "r²SCAN+rVV10 levels on a fine mesh in VASP (32 atoms): 234 s on 32 vCPUs (AMD EPYC).", "PBEsol relaxation under constant forces in VASP (32 atoms): 150 s on 32 vCPUs (Intel Xeon).", "PBEsol levels on a fine mesh in VASP, 2 runs (32 atoms): 88 to 129 s each on 32 vCPUs (AMD EPYC, Intel Xeon).", "LDA relaxation in VASP (32 atoms): 124 s on 32 vCPUs (AMD EPYC).", "LDA forces on displaced atoms in VASP, 3 runs (32 atoms): 120 to 427 s each on 32 vCPUs (AMD EPYC, Intel Xeon).", "LDA permittivity and Born charges by perturbation theory in VASP (32 atoms): 299 s on 32 vCPUs (Intel Xeon).", "LDA relaxation under constant forces in VASP (32 atoms): 124 s on 32 vCPUs (AMD EPYC).", "LDA levels on a fine mesh in VASP (32 atoms): 281 s on 32 vCPUs (AMD EPYC).", "HSE06 single point in VASP (32 atoms): 755 s on 32 vCPUs (AMD EPYC).", "dielectric-dependent hybrid single point in VASP (32 atoms): 768 s on 32 vCPUs (Intel Xeon)."]}